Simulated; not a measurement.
{"formula": "MnFe2(PO4)2·2H2O", "space_group": "P-1", "property": "relaxed structure and formation energy", "method": {"name": "r²SCAN+U (U = 1.7 eV on Mn and 2.5 eV on Fe)", "program": "dft", "known_error": "On oxides and halides with a U in our tests, it missed measured formation enthalpies by 0.03 eV per atom and volumes by 1% on average. Its competing phases and elements may have used any of our builds. Put on one zero, their energies agreed within 0.13 meV per atom in nine of ten, but about one magnetic run in fifty ended in another state."}, "notes": ["DFT took every step of the relaxation. No distortion of lower symmetry was looked for, except any that an order of spins or orbitals brings, so the crystal may be unstable against one.", "The hull is built from a list of measured and predicted phases of these elements, in the same method. Most of those were relaxed by a learned potential and then loosely by DFT, which in a few left the potential's cell as it was.", "The energies of the metals with a U, and of O₂, F₂ and Cl₂, each have a shift that is fitted to measured formation enthalpies.", "The formation energy leaves out zero-point energy, which matters with so much hydrogen.", "A label such as H1 counts that element's sites, in the structure's order.", "Our list of phases has no other structure of this formula, so none was compared.", "Its gap is called direct or indirect in the zone of the magnetic cell, which is twice as large as the crystal's primitive cell and folds its bands.", "In our tests on oxides, the gap in r²SCAN with a U missed measured ones by 0.5 eV on average, and was about as often too wide as too narrow.", "r²SCAN+U can choose the wrong magnetic order, or give one to a crystal that really has none."], "caution": "Some of these results are doubtful; see the notes after them.", "structure": {"cell": {"a": 5.475, "b": 5.63, "c": 6.249, "alpha": 99.87, "beta": 94.83, "gamma": 109.43}, "sites": [["Mn", "1a", 0, 0, 0], ["Fe", "2i", 0.3902, 0.728, 0.7693], ["H", "2i", 0.0355, 0.8074, 0.5454], ["H", "2i", 0.2653, 0.0776, 0.6259], ["P", "2i", 0.2547, 0.6257, 0.2451], ["O", "2i", 0.0212, 0.4163, 0.7009], ["O", "2i", 0.1326, 0.9399, 0.6788], ["O", "2i", 0.2836, 0.3724, 0.1281], ["O", "2i", 0.3145, 0.8277, 0.0929], ["O", "2i", 0.4631, 0.7346, 0.4526]], "relaxed_in": "r²SCAN+U (U = 1.7 eV on Mn and 2.5 eV on Fe)", "before_relaxation": {"source": "a calculated one from the Open Quantum Materials Database", "space_group": "P-1", "cell": {"a": 5.329, "b": 5.523, "c": 6.35, "alpha": 101.9, "beta": 92.77, "gamma": 107.53}, "sites": [["Mn", "1a", 0, 0, 0], ["Fe", "2i", 0.3944, 0.7117, 0.761], ["H", "2i", 0.0443, 0.8017, 0.5472], ["H", "2i", 0.2785, 0.0803, 0.6337], ["P", "2i", 0.2567, 0.6326, 0.2409], ["O", "2i", 0.0215, 0.4052, 0.6877], ["O", "2i", 0.1456, 0.9327, 0.6842], ["O", "2i", 0.2858, 0.3715, 0.1122], ["O", "2i", 0.3134, 0.8385, 0.0979], ["O", "2i", 0.4766, 0.7276, 0.4362]]}}, "values": {"formation_energy_eV_per_atom": -1.869, "energy_above_hull_meV_per_atom": 25, "band_gap_eV": 3.35, "gap_is_direct": false, "least_direct_gap_eV": 3.4, "density_g_per_cm3": 3.69, "volume_Å3_per_atom": 9.31, "magnetic_order": "antiferromagnetic", "kind_of_order_is_decided_in_this_method": true, "net_moment_μB_per_formula_unit": 0.0, "dimensions_of_bonding": 3, "is_polar": false, "nearest_neighbours_Å": {"H–O": 0.99, "P–O": 1.53, "Fe–O": 2.06, "Mn–O": 2.12}, "neighbours": {"Mn": "6 O (2 at 2.12, 2 at 2.20 and 2 at 2.32 Å) [MnO₆ octahedron, angles 81 to 99°]", "Fe": "6 O at 2.06 to 2.44 Å [FeO₆ octahedron, uneven bonds, angles 75 to 115°]", "H1 and H2": "1 O at 0.99 to 1.00 Å, facing 1 O at 1.68 to 1.75 Å (O–H···O 159 to 165°)", "P": "4 O at 1.53 to 1.58 Å", "O1 and O5": "1 P at 1.53 to 1.54 Å and 1 Fe at 2.06 to 2.14 Å (P–O–Fe 125 to 136°)", "O2": "2 H at 0.99 and 1.00 Å (106° apart), 1 Mn at 2.20 Å and 1 Fe at 2.22 Å (Mn–O–Fe 97°)", "O3": "1 P at 1.55 Å, 1 Mn at 2.12 Å and 1 Fe at 2.13 Å", "O4": "1 P at 1.58 Å, 2 Fe at 2.12 and 2.44 Å and 1 Mn at 2.32 Å"}, "shortest_distances_of_other_pairs_Å": {"Mn–Fe": 3.26, "Fe–Fe": 3.62}, "lowest_mixture_of_other_formulas": [{"formula": "Fe3(PO4)2·4H2O", "space_group": "P2_1/c", "share_of_atoms": 0.603, "formation_energy_eV_per_atom": -1.663, "structure_is_from": "the Materials Project"}, {"formula": "Mn6(PO4)4·H2O", "space_group": "Cc", "share_of_atoms": 0.254, "formation_energy_eV_per_atom": -2.297, "structure_is_from": "the Materials Project"}, {"formula": "Fe3(PO4)2", "space_group": "P2_1/c", "share_of_atoms": 0.142, "formation_energy_eV_per_atom": -2.156, "structure_is_from": "the Materials Project"}], "energy_above_that_mixture_meV_per_atom": 25}, "notes_on_the_results": {"notes": ["Through its 6 O, Mn shares edges with 4 Fe, and corners with 4 P. Through its 6 O, Fe shares edges with 2 Mn and 1 Fe, and corners with 5 P. Through its 4 O, P shares corners with 2 Mn and 5 Fe.", "Started from a learned potential's guess instead, DFT relaxes the crystal into another form, which isn't clearly lower.", "The formation energy is relative to Mn's fitted energy, Fe's fitted energy, H₂ molecules, black P (measured enthalpies usually start from red P or else from white P, which lies higher) and O₂'s fitted energy.", "Occupations of the d shells' natural orbitals, out of 1 for each spin, with U = 2.5 eV on Fe and 1.7 eV on Mn: Mn, majority 1.00 × 3, 0.99 × 2 and minority 0.09, 0.07, 0.02 × 3; Fe, majority 1.00 × 4, 0.99 and minority 0.99, 0.11, 0.06, 0.03 × 2.", "The electrons with a U may settle in several states, and this is the lowest that a search found in this cell."]}, "run_times": {"relaxation_and_ground_state": ["The learned potential PET-OMat, first guess at the structure, which DFT may not use (19 atoms): 12 s on 4 vCPUs (Intel Xeon).", "r²SCAN+U single point, 37 runs (spin-polarised): from 7 s (38 atoms, 18 k-points, light settings) to 51 s (38 atoms, 120 k-points) on 16 vCPUs, summing to 10 min.", "r²SCAN+U search for the lowest filling of the orbitals, 4 runs (spin-polarised, light settings): from 56 s to 3.4 min (both of those: 38 atoms, 8 k-points) on 4 vCPUs (Intel Xeon), summing to 7.5 min.", "r²SCAN+U relaxation, 3 runs (19 atoms, spin-polarised): from 38 s (48 k-points, 8 steps) to 93 s (60 k-points, 24 steps) on 16 vCPUs (Intel Xeon), summing to 2.8 min.", "r²SCAN+U single point, 23 runs (spin-polarised): from 55 s (19 atoms, 60 k-points, light settings) to 15 min (38 atoms, 120 k-points) on 16 vCPUs, summing to 74 min.", "r²SCAN+U single point with band energies, 2 runs (38 atoms, 120 k-points, spin-polarised): 57 s (bands at 29 k-points) and 2.2 min (bands at 134 k-points) on 16 vCPUs (Intel Xeon).", "Together these used 25 vCPU-hours."]}}